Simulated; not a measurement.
{"formula": "NbI5", "space_group": "P-1", "property": "relaxed structure and ground state", "method": {"name": "revPBE+D3", "program": "dft", "in_general": "The crystal is relaxed with density functional theory in a plane-wave PAW code, using revPBE+D3, with spin. That is revPBE, a GGA functional, with the D3(BJ) correction for dispersion forces. DFT starts from a learned potential's guess (PET-MAD or PET-OMat) where that lies near the starting structure, and from the starting structure too where the guess goes far. A few collinear magnetic orders are tried wherever a moment survives, and the relaxation keeps the starting symmetry unless such an order lowers it. All this is at 0 K, for perfectly ordered crystals, without zero-point energy, spin–orbit coupling or a Hubbard U.", "caveats": ["Spin–orbit coupling, which is left out, may narrow this gap. In our tests on 207 iodides, pooled over methods from PBE and r²SCAN to hybrids and G₀W₀, it took 0.2 eV off the gap in the median, and up to 0.5."]}, "values": {"volume_Å3_per_atom": 36.08, "density_g_per_cm3": 5.58, "formation_energy_eV_per_atom": -0.37, "band_gap_eV": 0.58, "least_direct_gap_eV": 0.69, "magnetic_order": "none"}, "structure": {"cell": {"a": 6.872, "b": 7.462, "c": 10.146, "alpha": 108.91, "beta": 90.72, "gamma": 116.46}, "sites": [["Nb", "2i", 0.1082, 0.2236, 0.2237], ["I", "2i", 0.0754, 0.809, 0.551], ["I", "2i", 0.1307, 0.6071, 0.8514], ["I", "2i", 0.2563, 0.1959, 0.9519], ["I", "2i", 0.323, 0, 0.2484], ["I", "2i", 0.4705, 0.6005, 0.3422]], "relaxed_in": "revPBE+D3", "starting_structure": "a measured one from the Crystallography Open Database", "before_relaxation": {"space_group": "P-1", "cell": {"a": 6.977, "b": 7.591, "c": 10.322, "alpha": 109.07, "beta": 90.93, "gamma": 116.17}, "sites": [["Nb", "2i", 0.1066, 0.2243, 0.2242], ["I", "2i", 0.0781, 0.8134, 0.5585], ["I", "2i", 0.1271, 0.6116, 0.8508], ["I", "2i", 0.2483, 0.1893, 0.9545], ["I", "2i", 0.3154, 0.0051, 0.2512], ["I", "2i", 0.4618, 0.5921, 0.3364]]}}, "measured": ["Measured at an unlisted temperature: a = 6.977 Å, b = 7.591 Å, c = 10.322 Å, α = 109.07°, β = 90.93° and γ = 116.17° (Zeitschrift für Naturforschung B 35, 12, 1980; COD 7221145). The relaxed volume is 4.9% smaller. In the measured cell, the relaxed fractional coordinates put every atom within 0.08 Å of its measured place."], "notes_on_the_results": {"notes": ["Relaxed NbI₅: space group P-1, 12 atoms in the primitive cell, 36.08 Å³ per atom, 5.58 g/cm³", "Neighbours: Nb has 6 I at 2.65 to 2.93 Å [NbI₆ octahedron, uneven bonds, angles 82 to 100°]. I1 has 1 Nb at 2.65 Å. I2 has 1 Nb at 2.70 Å. I3 has 2 Nb at 2.92 and 2.93 Å (98° apart). I4 has 1 Nb at 2.74 Å. I5 has 1 Nb at 2.65 Å.", "The strongest bonds, judged by their lengths, form separate Nb₂I₁₀ groups, and the shortest contact between those is I–I at 3.85 Å.", "Formation energy: −0.370 eV per atom, from bcc Nb (space group Im-3m) and solid I₂ (space group Cmce).", "Magnetism: no moments survive from a start with parallel spins.", "Band gap (revPBE+D3): 0.58 eV, indirect, from Γ to a point near k = (0.33, 0.14, −0.34). The least direct gap is 0.69 eV, at a point near k = (0.03, −0.02, 0.07). Spin–orbit coupling, which is left out, may narrow this gap. In our tests on 207 iodides, pooled over methods from PBE and r²SCAN to hybrids and G₀W₀, it took 0.2 eV off the gap in the median, and up to 0.5. Here k is in the reciprocal axes of the conventional cell."]}, "run_times": {"this_calculation": ["revPBE+D3 single point (12 atoms, 24 k-points, spin-polarised): 25 s on 4 vCPUs (AMD EPYC).", "revPBE+D3 single point (12 atoms, 144 k-points): 10 s on 16 vCPUs (AMD EPYC).", "revPBE+D3 relaxation, 2 runs (12 atoms): 8 s (90 k-points, 2 steps) and 13 s (48 k-points, 8 steps) on 16 vCPUs (AMD EPYC).", "revPBE+D3 single point with band energies (12 atoms, 60 k-points, bands at 190 k-points): 15 s on 16 vCPUs (AMD EPYC).", "revPBE+D3 single point with band energies, 2 runs (12 atoms, 60 k-points): 18 s (bands at 15 k-points) and 19 s (bands at 22 k-points) on 4 vCPUs (AMD EPYC).", "s-dftd3, D3 dispersion energies at several volumes (12 atoms): 1 s on 4 vCPUs (AMD EPYC).", "Together these used 16 vCPU-minutes."]}}